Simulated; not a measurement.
{"film": "amorphous Ga–Zn oxide (Ga:Zn = 1:1)", "defect": "one H in an oxygen vacancy", "method": "Plane-wave PAW DFT in VASP 6.6.1, with the potentials In_d, Ga_d_GW, Zn, O and H, at 450 eV, in a periodic amorphous cell of about 72 metal atoms, made self-consistent at the one k-point (¼, ¼, ¼). Each run begins with a rough one in PBEsol, which in a charged cell gives a BRMIX warning, as it starts from neutral atoms. Every run is a single point at a structure that r²SCAN relaxed in our DFT code, in a cell that a learned potential had quenched. A defect's structure is a minimum from a search about one site. It needn't be the lowest there, nor its charge the stable one. The cell has one defect for about 100 O, and a uniform background cancels any charge. Its O are matched to the perfect film's by the least movement, which also names any vacant site, and a distance from the defect is from the nearest of that site and its H. r²SCAN and LAK are meta-GGAs, and HSE06 is a screened hybrid. A shift is a core electron's binding energy, as XPS sees it, less its element's mean in the perfect cell. An initial-state shift has no hole, and is that of the depth of r²SCAN's 1s level, for the metals too. A shift with the hole comes from the cost in total energy of taking an electron from one atom's O 1s, In 3d, Ga 2p or Zn 2p shell and out of the cell, while the valence electrons relax, without spin, and the atoms and the other core electrons are held. That cost less the 1s level's depth is set against its mean over eight O, or two atoms of that metal, drawn at random from the perfect cell, and the difference is added to the initial-state shift. A defect's cell is aligned with the perfect one on the levels of the half of the atoms that lie furthest from the defect. The atoms described are any hydroxyl's O, the nearest metal to any H on metal and, where electrons are trapped, the nearby metal or pair of metals whose spheres gain most s electrons in r²SCAN. Beside an H, those must also match the metals that hold the electrons in our DFT code. If that leaves no O or no metal, the most changed one is added, which is that within 4 Å whose 1s level the defect moves most, up or down. In, Ga and Zn count as bonded to O within 2.65, 2.35 and 2.5 Å, and to H within 2.45, 2.2 and 2.25, and H to O within 1.3.", "film's_making": "The film is modelled by 8 cubic, periodic and stoichiometric cells of 162 atoms, with no surface and no hydrogen of their own. A learned potential cooled each from a melt, at 10 K/ps from 1,900 to 700 K, at no pressure. r²SCAN relaxed the cells to zero pressure, though a cube keeps a shear stress of about 1 GPa, and aged them: it put a vacancy (neutral, and +2) or a proton at each O, or a hydride beside each metal atom, relaxed, undid that and relaxed again, and kept any form that was over 0.04 eV lower with no O–O or metal–metal bond. A wider search can still find lower ones. A sputtered or ALD film isn't made so, and its structure may differ.", "known_errors": "An initial-state shift can have the wrong sign beside a defect: in our first 450 or so defects, r²SCAN's hole added 0.4 to 1.0 eV at a hydroxyl, and took 0.3 to 1.0 eV from a metal with trapped electrons, 0.2 ± 0.1 from a hydride's metal and 0.1 ± 0.2 from an O beside a vacancy. Beside a charged defect that was alone, with no free carriers, the shifts would be roughly 0.2 eV higher for each positive charge and lower for each negative one, which can be 100% of them, and that isn't added. The few drawn atoms leave the zero of the shifts with a hole unsure by about 0.04 eV, or 8% of a shift of 0.5 eV. In five defects' cells, a cutoff of 600 eV or four k-points moved r²SCAN's shifts by at most 0.01 eV, or 2% of their mean size. Between gases, such shifts were within about 5% of those of PySCF with all electrons, though each metal had only two or three gases. No larger cell was tried, and no second code has repeated a film.", "lab_check": "Against hydroxyls' measured O 1s shifts in eight crystalline hydroxides and oxyhydroxides, r²SCAN's were 14% (0.16 eV) off on average, mostly too small, which passes our bar of 25%. LAK's and HSE06's were 12% off. In amorphous InGaZnO₄, ZnGa₂O₄ and ZnAl₂O₄, seven separations of O 1s from a metal's line, less the same in that metal's own oxide, were 92% (0.23 eV) off in r²SCAN, which misses that bar, though the sources themselves scatter by 0.1 to 0.3 eV. The shifts of metal–metal bonds in GaSe and InSe had the right sign and were 33% too small, but are too few for a test. No shift at a vacancy or a hydride was checked.", "series": "XPS shifts: single H atoms in oxygen vacancies in amorphous Ga–Zn oxide (Ga:Zn = 1:1)", "cell": {"name": "cell 4, site 72", "atoms_with_no_defect": "Ga36 Zn36 O90", "side_Å": 12.64, "film's_density_g/cm³": 5.17}, "charge": "+1", "hydrogen_is": "H on metal", "metals_about_the_vacant_site_in_the_perfect_film": "Ga2Zn", "atoms_within_4_Å_of_the_defect_or_described_below,_by_their_numbers_in_this_cell,_xyz_in_Å": "the vacant site: 0.17 0.17 -0.32; H 161: 0.00 0.00 0.00; Ga 19: 1.37 -0.52 0.78; Ga 13: -1.43 0.95 -0.85; O 120: -0.05 1.02 -2.16; Zn 62: -1.23 -1.00 1.54; O 98: -2.35 0.34 0.63; O 110: 0.56 -0.73 2.43; O 124: 2.57 0.84 0.90; O 142: 1.98 -2.02 0.02; Zn 39: 1.29 2.35 -1.80; O 138: -0.69 -2.85 0.98; O 128: 1.06 3.24 -0.10; O 130: -2.49 0.14 -2.25; Ga 1: -0.97 0.13 -3.46; O 73: -1.86 2.76 -1.04; Zn 42: 0.70 -3.32 -0.50; Zn 68: 1.92 2.63 1.50; O 145: 0.63 2.25 2.94; Ga 15: 3.86 0.94 -0.39; O 106: 3.18 1.99 -1.80; Ga 9: 0.99 0.59 3.65; O 159: -0.22 -3.34 -2.16", "atoms": [{"line": "O 1s of atom 128", "is": "the most changed O within 4 Å", "neighbours_(and_how_many_O_each_metal_has)": "Ga at 1.81 Å (4 O), Zn at 1.91 Å (4 O), Zn at 1.93 Å (4 O)", "from_the_defect_Å": 3.2, "in_the_perfect_film": "Ga at 1.84 Å (4 O), Zn at 1.98 Å (4 O), Zn at 2.02 Å (4 O), Zn at 2.32 Å (5 O)", "moved_from_there_Å": 0.27, "initial-state_shift_in_r²SCAN_eV": -0.39, "of_which_the_change_from_the_perfect_film_eV": -0.48, "shift_with_the_hole_eV": {"r²SCAN": -0.34, "LAK": -0.33, "HSE06": -0.36}}, {"line": "Ga 2p of atom 19", "is": "the nearest metal to an H on metal", "neighbours": "O at 1.78, 1.82 and 1.85 Å; H at 1.66 Å; nearest metal Zn at 2.75 Å", "from_the_defect_Å": 1.66, "in_the_perfect_film": "O at 1.78, 1.83, 1.84 and 1.89 Å; nearest metal Zn at 2.81 Å", "moved_from_there_Å": 0.11, "initial-state_shift_in_r²SCAN_eV": -0.01, "of_which_the_change_from_the_perfect_film_eV": 0.16, "shift_with_the_hole_eV": {"r²SCAN": -0.15, "LAK": -0.18, "HSE06": -0.17}}], "other_atoms_within_4_Å": {"columns": "the atom (and its neighbours), its distance from the defect in Å, its initial-state shift in r²SCAN, and the change in that from the perfect film, in eV", "rows": ["Ga 13 (4 O and 1 H, was 4 O) 1.86 0.44 0.31", "O 120 (Ga2Zn) 2.03 0.21 0.31", "Zn 62 (4 O and 1 H, was 4 O) 2.21 0.48 0.06", "O 98 (Ga2Zn) 2.45 0.35 0.18", "O 110 (Ga2Zn) 2.60 -0.01 -0.08", "O 124 (Ga2Zn) 2.78 0.17 -0.06", "O 142 (GaZn2) 2.83 -0.38 -0.05", "Zn 39 (4 O) 2.85 -0.07 -0.34", "O 138 (GaZn3) 3.09 0.38 -0.04", "O 130 (Ga2Zn2) 3.28 0.41 -0.07", "Ga 1 (4 O) 3.34 0.52 0.10", "O 73 (Ga3) 3.37 0.46 0.18", "Zn 42 (4 O) 3.43 0.07 -0.18", "Zn 68 (4 O) 3.52 -0.33 -0.30", "O 145 (Ga2Zn) 3.75 -0.26 -0.11", "Ga 15 (4 O) 3.77 -0.28 -0.02", "O 106 (Ga2Zn2) 3.82 0.62 0.17", "Ga 9 (4 O) 3.83 -0.13 -0.09", "O 159 (GaZn2) 3.99 -0.11 -0.10"]}, "initial-state_shifts_in_r²SCAN_of_the_cell's_89_O": {"mean_change_from_the_perfect_film_of_the_12_within_4_Å_eV": -0.01, "greatest_eV": {"here": 1.13, "at_the_same_sites_in_the_perfect_film": 1.13}, "number_over_+0.8_eV": {"here": 3, "at_the_same_sites_in_the_perfect_film": 2}}, "rough_addition_to_the_shifts_beside_the_defect_if_it_were_alone,_with_no_background_or_free_carriers,_as_a_point_charge_in_the_film's_calculated_static_permittivity_eV": 0.24, "mean_seconds_for_one_hole_on_16_vCPUs,_with_the_last_two_starting_from_r²SCAN's_orbitals": {"the start in PBEsol": 207, "r²SCAN": 242, "LAK": 276, "HSE06": 2358}, "run_times": ["r²SCAN ground state, with core levels and field gradients, in VASP, 2 runs (162 atoms): 352 to 618 s each on 16 vCPUs (AMD EPYC).", "single points with a core hole in r²SCAN, then LAK, then HSE06, in VASP, 2 runs (162 atoms): 2,856 to 3,312 s each on 16 vCPUs (Intel Xeon).", "LAK ground state, with core levels and field gradients, in VASP (162 atoms): 441 s on 16 vCPUs (AMD EPYC).", "HSE06 ground state, with core levels and field gradients, in VASP (162 atoms): 3,244 s on 16 vCPUs (AMD EPYC)."]}